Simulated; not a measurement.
{"formula": "Na2SiP2", "space_group": "Ibam", "property": "spin–orbit splittings at the band edges", "method": {"name": "r²SCAN with spin–orbit coupling", "program": "dft", "known_error": "In our tests on 11 semiconductors with no atom heavier than tellurium, r²SCAN's split-off energies were typically 5% under the measured ones (in Carrier and Wei, arXiv:cond-mat/0403409), while its gaps are usually too narrow, and its spin splittings have had only one test against measurement (Sakano et al., arXiv:1205.3005)."}, "notes": ["The bands, and so the gap, were made self-consistent with spin–orbit coupling, with no atom moved.", "The crystal has an inversion, which with time reversal keeps every level twofold, so no band's spins are split.", "Coordinates of k are in the reciprocal axes of the conventional cell.", "The remaining notes are on the crystal's structure and ground state.", "The gap in r²SCAN is typically 20 to 30% too narrow, by our tests."], "structure": {"cell": {"a": 6.349, "b": 11.446, "c": 5.985}, "sites": [["Na", "8j", 0.1499, 0.3564, 0], ["Si", "4a", 0, 0, 0.25], ["P", "8j", 0.1878, 0.1049, 0]], "relaxed_in": "r²SCAN", "starting_structure": "a calculated one, made by putting other elements into a structure from the Materials Project or the Crystallography Open Database and relaxing it with the learned potential PET-OMat"}, "values": {"r²SCAN_gap_without_the_coupling_eV": 1.16, "r²SCAN_gap_with_the_coupling_eV": 1.16, "valence_top_at": "near k = (0.56, 0, 0)", "conduction_bottom_at": "near k = (0.01, 0.99, 0.26)", "valence_spin_splitting_meV": 0, "valence_spin_splitting_coefficient_α_eV_Å": 0, "conduction_spin_splitting_meV": 0, "conduction_spin_splitting_coefficient_α_eV_Å": 0}, "ground_state": {"method": "r²SCAN", "program": "dft", "energy_above_hull_meV_per_atom": 0, "magnetic_order": "none"}, "notes_on_the_results": {"notes": ["Without the coupling, neither edge is a threefold level that lies clear of the other bands, so no split-off energy is given."]}, "run_times": {"this_property": ["r²SCAN+SOC single point with band energies (10 atoms, 48 k-points, with a search for the band edges over many further k-points): 8 s on 16 vCPUs (Intel Xeon)."]}}